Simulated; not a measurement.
{"formula": "Ni2TiAl", "space_group": "Fm-3m", "property": "relaxed structure and ground state", "method": {"name": "BLYP", "program": "dft", "in_general": "The crystal is relaxed with density functional theory in a plane-wave PAW code, using BLYP, a GGA functional, with spin. DFT starts from a learned potential's guess (PET-MAD or PET-OMat) where that lies near the starting structure, and from the starting structure too where the guess goes far. A few collinear magnetic orders are tried wherever a moment survives, and the relaxation keeps the starting symmetry unless such an order lowers it. All this is at 0 K, for perfectly ordered crystals, without zero-point energy, spin–orbit coupling, a Hubbard U or long-range dispersion forces."}, "values": {"volume_Å3_per_atom": 13.26, "density_g_per_cm3": 6.02, "formation_energy_eV_per_atom": -0.629, "band_gap_eV": 0.0, "magnetic_order": "none"}, "structure": {"cell": {"a": 5.964}, "sites": [["Ni", "8c", 0.25, 0.25, 0.25], ["Ti", "4a", 0, 0, 0], ["Al", "4b", 0.5, 0.5, 0.5]], "relaxed_in": "BLYP", "starting_structure": "a calculated one from the Materials Project", "before_relaxation": {"space_group": "Fm-3m", "cell": {"a": 5.845}, "sites": [["Ni", "8c", 0.25, 0.25, 0.25], ["Ti", "4a", 0, 0, 0], ["Al", "4b", 0.5, 0.5, 0.5]]}}, "notes_on_the_results": {"notes": ["Relaxed Ni₂TiAl: space group Fm-3m, 4 atoms in the primitive cell, 13.26 Å³ per atom, 6.02 g/cm³", "Neighbours: Ni has 4 Ti at 2.58 Å, 4 Al at 2.58 Å and 6 Ni at 2.98 Å. Ti has 8 Ni at 2.58 Å and 6 Al at 2.98 Å. Al has 8 Ni at 2.58 Å and 6 Ti at 2.98 Å.", "Formation energy: −0.629 eV per atom, from ferromagnetic fcc Ni (space group Fm-3m), hcp Ti (space group P6_3/mmc) and fcc Al (space group Fm-3m).", "Magnetism: no moments. No lower state came from starting with parallel or opposed spins.", "Band gap (BLYP): none, so it is a metal. The density of states at the Fermi level, averaged over about 0.1 eV, is 0.93 per eV per atom."]}, "run_times": {"this_calculation": ["BLYP single point, 16 runs: from 3 s (4 atoms, 9×9×9 k-mesh, spin-polarised, light settings) to 13 s (8 atoms, 432 k-points, spin-polarised, light settings) on 4 vCPUs, summing to 1.8 min.", "BLYP relaxation, 2 runs (4 atoms): 7 s (9×9×9 k-mesh, 6 steps) and 13 s (16×16×16 k-mesh, 4 steps) on 4 vCPUs (Intel Xeon).", "BLYP single point with band energies (4 atoms, 1,024 k-points, bands at 145 k-points): 8 s on 4 vCPUs (Intel Xeon).", "Together these used 9.0 vCPU-minutes."]}}